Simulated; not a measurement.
{"formula": "Na2Be4(B2O5)(BO3)2", "space_group": "P1", "property": "relaxed structure and ground state", "method": {"name": "PBE0", "program": "dft", "in_general": "The crystal is relaxed with density functional theory in a plane-wave PAW code, using PBE0, a hybrid functional with a quarter of exact exchange, with spin. DFT starts from a learned potential's guess (PET-MAD or PET-OMat) where that lies near the starting structure, and from the starting structure too where the guess goes far. A few collinear magnetic orders are tried wherever a moment survives, and the relaxation keeps the starting symmetry unless such an order lowers it. All this is at 0 K, for perfectly ordered crystals, without zero-point energy, spin–orbit coupling, a Hubbard U or long-range dispersion forces. Here r²SCAN relaxes each crystal first and searches its magnetic orders. PBE0 then relaxes it again on a coarser k-mesh, and its energy is corrected to the usual mesh by the change that r²SCAN shows between the two. In HSE06, where we tested it, that leaves an error of about 2 meV per atom in an insulator, and up to 20 in a metal. Where both functionals give a crystal no moments and a gap of over 0.15 eV, and r²SCAN shows that the coarser mesh displaces its structure, that is corrected in the same way."}, "values": {"volume_Å3_per_atom": 9.6, "density_g_per_cm3": 2.48, "formation_energy_eV_per_atom": -2.608, "band_gap_eV": 7.59, "least_direct_gap_eV": 7.59, "magnetic_order": "none"}, "structure": {"cell": {"a": 8.821, "b": 12.799, "c": 15.223, "alpha": 89.98, "beta": 89.97, "gamma": 69.77}, "sites": [["Na", "1a", 0, 0, 0], ["Na", "1a", -0.0022, 0.5067, 0.6593], ["Na", "1a", 0.0225, 0.4367, 0.202], ["Na", "1a", 0.0268, 0.9527, 0.5323], ["Na", "1a", 0.1133, 0.5427, 0.901], ["Na", "1a", 0.1208, 0.986, 0.7603], ["Na", "1a", 0.1242, 0.4697, 0.4349], ["Na", "1a", 0.1803, 0.9114, 0.2958], ["Na", "1a", 0.4743, 0.0311, 0.7938], ["Na", "1a", 0.5193, 0.4889, 0.9373], ["Na", "1a", 0.5238, 0.9626, 0.2574], ["Na", "1a", 0.5258, 0.4179, 0.4033], ["Na", "1a", 0.6222, 0.0087, 0.039], ["Na", "1a", 0.6242, 0.5109, 0.6972], ["Na", "1a", 0.6444, 0.9648, 0.5085], ["Na", "1a", 0.6599, 0.4367, 0.1566], ["Be", "1a", 0.0329, 0.7937, 0.8859], ["Be", "1a", 0.0335, 0.2666, 0.0591], ["Be", "1a", 0.0418, 0.2742, 0.5504], ["Be", "1a", 0.0584, 0.745, 0.3912], ["Be", "1a", 0.0971, 0.1882, 0.888], ["Be", "1a", 0.1034, 0.6878, 0.0539], ["Be", "1a", 0.1058, 0.1538, 0.3949], ["Be", "1a", 0.1112, 0.6614, 0.56], ["Be", "1a", 0.2893, 0.2977, 0.8049], ["Be", "1a", 0.3006, 0.7794, 0.6354], ["Be", "1a", 0.3075, 0.257, 0.3073], ["Be", "1a", 0.3135, 0.7727, 0.1437], ["Be", "1a", 0.3298, 0.1831, 0.6435], ["Be", "1a", 0.3321, 0.7001, 0.8071], ["Be", "1a", 0.3322, 0.1789, 0.1356], ["Be", "1a", 0.3544, 0.6555, 0.3016], ["Be", "1a", 0.5312, 0.2817, 0.0608], ["Be", "1a", 0.5381, 0.7897, 0.895], ["Be", "1a", 0.5429, 0.2569, 0.5544], ["Be", "1a", 0.548, 0.7577, 0.3882], ["Be", "1a", 0.5905, 0.1924, 0.8936], ["Be", "1a", 0.6057, 0.6711, 0.0506], ["Be", "1a", 0.6096, 0.6791, 0.5589], ["Be", "1a", 0.6159, 0.1508, 0.3865], ["Be", "1a", 0.7906, 0.2945, 0.8095], ["Be", "1a", 0.8057, 0.7662, 0.1453], ["Be", "1a", 0.8064, 0.787, 0.6369], ["Be", "1a", 0.813, 0.2572, 0.3049], ["Be", "1a", 0.8275, 0.6978, 0.8041], ["Be", "1a", 0.8324, 0.1691, 0.1376], ["Be", "1a", 0.834, 0.1903, 0.6456], ["Be", "1a", 0.8511, 0.6585, 0.3108], ["B", "1a", 0.0606, 0.2399, 0.7228], ["B", "1a", 0.0709, 0.7271, 0.723], ["B", "1a", 0.0762, 0.1987, 0.2242], ["B", "1a", 0.0807, 0.7113, 0.2228], ["B", "1a", 0.3022, 0.2472, 0.9731], ["B", "1a", 0.3054, 0.4844, 0.0913], ["B", "1a", 0.3109, 0.7477, 0.9745], ["B", "1a", 0.3139, 0.9859, 0.9355], ["B", "1a", 0.3146, 0.4626, 0.2602], ["B", "1a", 0.3206, 0.973, 0.1058], ["B", "1a", 0.3293, 0.9802, 0.6051], ["B", "1a", 0.3282, 0.2074, 0.4729], ["B", "1a", 0.3311, 0.7103, 0.4734], ["B", "1a", 0.3391, 0.9603, 0.4355], ["B", "1a", 0.3415, 0.4893, 0.7633], ["B", "1a", 0.3458, 0.4611, 0.5918], ["B", "1a", 0.5645, 0.7456, 0.7229], ["B", "1a", 0.5651, 0.2313, 0.7249], ["B", "1a", 0.5722, 0.2094, 0.2226], ["B", "1a", 0.587, 0.6968, 0.2217], ["B", "1a", 0.7995, -0.0063, 0.8497], ["B", "1a", 0.8074, 0.2391, 0.974], ["B", "1a", 0.8157, 0.7403, 0.9738], ["B", "1a", 0.8149, 0.4741, 0.5154], ["B", "1a", 0.8172, 0.2218, 0.4732], ["B", "1a", 0.8176, 0.9883, 0.6809], ["B", "1a", 0.8179, 0.4594, 0.349], ["B", "1a", 0.8242, 0.7226, 0.4726], ["B", "1a", 0.8335, 0.9664, 0.1808], ["B", "1a", 0.8386, 0.4902, 0.8454], ["B", "1a", 0.8414, 0.4717, 0.0141], ["B", "1a", 0.8627, 0.9523, 0.3506], ["O", "1a", 0.0032, 0.7135, 0.1451], ["O", "1a", 0.0082, 0.1828, 0.3012], ["O", "1a", 0.0121, 0.6949, 0.3002], ["O", "1a", 0.1882, 0.0237, 0.4106], ["O", "1a", 0.2001, 0.5318, 0.5648], ["O", "1a", 0.207, 0.2546, 0.7223], ["O", "1a", 0.2103, 0.5607, 0.0352], ["O", "1a", 0.2122, 0.7487, 0.722], ["O", "1a", 0.2098, 0.0601, 0.8803], ["O", "1a", 0.2161, 0.2234, 0.2231], ["O", "1a", 0.2196, 0.2614, 0.8958], ["O", "1a", 0.2269, 0.241, 0.0504], ["O", "1a", 0.2268, 0.7277, 0.2252], ["O", "1a", 0.2293, 0.7582, 0.8962], ["O", "1a", 0.23, 0.7568, 0.0522], ["O", "1a", 0.242, 0.727, 0.5494], ["O", "1a", 0.2418, 0.2271, 0.5494], ["O", "1a", 0.2475, 0.4779, 0.1762], ["O", "1a", 0.2457, 0.2139, 0.3956], ["O", "1a", 0.2514, 0.9104, 0.6301], ["O", "1a", 0.262, 0.4264, 0.7988], ["O", "1a", 0.2609, 0.9757, 0.0204], ["O", "1a", 0.2574, 0.7019, 0.3959], ["O", "1a", 0.2856, 0.3862, 0.3136], ["O", "1a", 0.3052, 0.8971, 0.1633], ["O", "1a", 0.3532, 0.0554, 0.6604], ["O", "1a", 0.3771, 0.5681, 0.811], ["O", "1a", 0.3919, 0.0477, 0.1289], ["O", "1a", 0.3922, 0.9717, 0.52], ["O", "1a", 0.3986, 0.4706, 0.6771], ["O", "1a", 0.4001, 0.5258, 0.2884], ["O", "1a", 0.4437, 0.8879, 0.3794], ["O", "1a", 0.4439, 0.3841, 0.5374], ["O", "1a", 0.4541, 0.4128, 0.0679], ["O", "1a", 0.4632, 0.2344, 0.9749], ["O", "1a", 0.4624, 0.9202, 0.9088], ["O", "1a", 0.4742, 0.7245, 0.972], ["O", "1a", 0.4848, 0.7468, 0.8002], ["O", "1a", 0.4881, 0.2244, 0.8024], ["O", "1a", 0.488, 0.7054, 0.4744], ["O", "1a", 0.4901, 0.2178, 0.1456], ["O", "1a", 0.4927, 0.1846, 0.4735], ["O", "1a", 0.4978, 0.2126, 0.6481], ["O", "1a", 0.4992, 0.7214, 0.647], ["O", "1a", 0.5051, 0.1876, 0.2982], ["O", "1a", 0.5093, 0.6943, 0.1445], ["O", "1a", 0.5118, 0.6946, 0.3], ["O", "1a", 0.6917, 0.5414, 0.0356], ["O", "1a", 0.6957, 0.0633, 0.9073], ["O", "1a", 0.7055, 0.2545, 0.7246], ["O", "1a", 0.7096, 0.7622, 0.722], ["O", "1a", 0.719, 0.2235, 0.2228], ["O", "1a", 0.7188, 0.2597, 0.8986], ["O", "1a", 0.7214, 0.0224, 0.3836], ["O", "1a", 0.7252, 0.553, 0.5718], ["O", "1a", 0.7306, 0.2413, 0.0525], ["O", "1a", 0.7342, 0.7517, 0.5479], ["O", "1a", 0.7344, 0.2281, 0.3952], ["O", "1a", 0.7354, 0.7465, 0.8961], ["O", "1a", 0.7383, 0.2252, 0.5507], ["O", "1a", 0.7394, 0.7365, 0.0511], ["O", "1a", 0.7392, 0.7025, 0.2224], ["O", "1a", 0.7461, -0.0041, 0.7635], ["O", "1a", 0.7452, 0.727, 0.3948], ["O", "1a", 0.7499, 0.8981, 0.1607], ["O", "1a", 0.752, 0.4637, 0.4329], ["O", "1a", 0.7585, 0.4243, 0.8156], ["O", "1a", 0.7955, 0.3853, 0.2911], ["O", "1a", 0.8081, 0.9096, 0.6242], ["O", "1a", 0.8468, 0.0429, 0.1223], ["O", "1a", 0.8654, 0.5675, 0.7924], ["O", "1a", 0.8957, 0.0589, 0.6586], ["O", "1a", 0.9025, 0.4785, 0.9304], ["O", "1a", 0.9007, 0.5275, 0.3268], ["O", "1a", 0.905, 0.9598, 0.2629], ["O", "1a", 0.9297, 0.3945, 0.0723], ["O", "1a", 0.949, 0.9242, 0.8735], ["O", "1a", 0.9658, 0.4054, 0.5372], ["O", "1a", 0.9725, 0.7384, 0.9724], ["O", "1a", 0.9715, 0.2142, 0.973], ["O", "1a", 0.9766, 0.2101, 0.4733], ["O", "1a", 0.974, 0.8762, 0.4009], ["O", "1a", 0.9839, 0.2379, 0.6454], ["O", "1a", 0.9883, 0.2268, 0.7999], ["O", "1a", 0.9898, 0.6893, 0.4738], ["O", "1a", 0.9958, 0.7261, 0.8014], ["O", "1a", 1.0012, 0.706, 0.6479], ["O", "1a", 1.0006, 0.1969, 0.1458]], "relaxed_in": "PBE0", "starting_structure": "a measured one from the Crystallography Open Database", "before_relaxation": {"space_group": "P1", "cell": {"a": 8.844, "b": 12.735, "c": 15.25, "alpha": 89.93, "beta": 89.99, "gamma": 69.72}, "sites": [["Na", "1a", 0, 0, 0], ["Na", "1a", 0.0025, 0.5098, 0.6592], ["Na", "1a", 0.0174, 0.4469, 0.1992], ["Na", "1a", 0.0224, 0.9625, 0.5289], ["Na", "1a", 0.1113, 0.5504, 0.8976], ["Na", "1a", 0.1203, 0.9934, 0.7582], ["Na", "1a", 0.124, 0.4772, 0.4324], ["Na", "1a", 0.1764, 0.9208, 0.2933], ["Na", "1a", 0.472, 0.0388, 0.7917], ["Na", "1a", 0.5167, 0.4963, 0.934], ["Na", "1a", 0.5195, 0.9737, 0.256], ["Na", "1a", 0.5231, 0.4264, 0.3996], ["Na", "1a", 0.6191, 0.0129, 0.0351], ["Na", "1a", 0.6266, 0.5157, 0.694], ["Na", "1a", 0.6404, 0.9753, 0.5073], ["Na", "1a", 0.6527, 0.4481, 0.1559], ["Be", "1a", 0.0294, 0.8028, 0.8827], ["Be", "1a", 0.0321, 0.2748, 0.0568], ["Be", "1a", 0.0405, 0.2827, 0.5473], ["Be", "1a", 0.0571, 0.751, 0.3886], ["Be", "1a", 0.0942, 0.1981, 0.8851], ["Be", "1a", 0.1, 0.6957, 0.051], ["Be", "1a", 0.1042, 0.1602, 0.3929], ["Be", "1a", 0.1083, 0.6684, 0.5578], ["Be", "1a", 0.2859, 0.3081, 0.802], ["Be", "1a", 0.2971, 0.7875, 0.6321], ["Be", "1a", 0.3056, 0.2641, 0.3047], ["Be", "1a", 0.3092, 0.7814, 0.1414], ["Be", "1a", 0.3294, 0.1906, 0.6412], ["Be", "1a", 0.3289, 0.7095, 0.8042], ["Be", "1a", 0.3299, 0.1873, 0.1324], ["Be", "1a", 0.3536, 0.662, 0.2982], ["Be", "1a", 0.5298, 0.2902, 0.0581], ["Be", "1a", 0.5354, 0.7984, 0.8928], ["Be", "1a", 0.5425, 0.2648, 0.5514], ["Be", "1a", 0.5459, 0.7662, 0.3854], ["Be", "1a", 0.5873, 0.201, 0.8906], ["Be", "1a", 0.6022, 0.6788, 0.0479], ["Be", "1a", 0.6065, 0.6871, 0.557], ["Be", "1a", 0.6148, 0.1574, 0.3841], ["Be", "1a", 0.7879, 0.3041, 0.8077], ["Be", "1a", 0.8017, 0.7743, 0.1429], ["Be", "1a", 0.8032, 0.7953, 0.6339], ["Be", "1a", 0.8116, 0.2641, 0.302], ["Be", "1a", 0.8241, 0.706, 0.8007], ["Be", "1a", 0.8313, 0.1758, 0.1346], ["Be", "1a", 0.8325, 0.1986, 0.643], ["Be", "1a", 0.8495, 0.6652, 0.3087], ["B", "1a", 0.0581, 0.2491, 0.7201], ["B", "1a", 0.0668, 0.736, 0.7201], ["B", "1a", 0.0751, 0.2052, 0.2217], ["B", "1a", 0.0776, 0.719, 0.2201], ["B", "1a", 0.2983, 0.2576, 0.9704], ["B", "1a", 0.3018, 0.4925, 0.0885], ["B", "1a", 0.3069, 0.7564, 0.9718], ["B", "1a", 0.3118, 0.9954, 0.9335], ["B", "1a", 0.3141, 0.4692, 0.2566], ["B", "1a", 0.3169, 0.982, 0.1032], ["B", "1a", 0.3259, 0.9886, 0.6025], ["B", "1a", 0.3265, 0.2142, 0.4708], ["B", "1a", 0.3291, 0.7163, 0.4704], ["B", "1a", 0.3363, 0.9676, 0.4331], ["B", "1a", 0.3386, 0.4991, 0.7599], ["B", "1a", 0.3451, 0.4696, 0.5889], ["B", "1a", 0.56, 0.7553, 0.7199], ["B", "1a", 0.5625, 0.241, 0.722], ["B", "1a", 0.5708, 0.2164, 0.22], ["B", "1a", 0.585, 0.7037, 0.2192], ["B", "1a", 0.7959, 0.003, 0.8471], ["B", "1a", 0.8056, 0.2468, 0.9714], ["B", "1a", 0.8122, 0.749, 0.9709], ["B", "1a", 0.8126, 0.482, 0.5125], ["B", "1a", 0.8151, 0.2298, 0.4704], ["B", "1a", 0.8161, 0.9964, 0.678], ["B", "1a", 0.8167, 0.4661, 0.3471], ["B", "1a", 0.8209, 0.7303, 0.4698], ["B", "1a", 0.83, 0.973, 0.179], ["B", "1a", 0.8353, 0.499, 0.8435], ["B", "1a", 0.8389, 0.4804, 0.0116], ["B", "1a", 0.8614, 0.9582, 0.3486], ["O", "1a", 0, 0.7215, 0.1423], ["O", "1a", 0.0072, 0.1879, 0.2985], ["O", "1a", 0.0105, 0.701, 0.2976], ["O", "1a", 0.1843, 0.0297, 0.4107], ["O", "1a", 0.1979, 0.5389, 0.5634], ["O", "1a", 0.2043, 0.2634, 0.7195], ["O", "1a", 0.2068, 0.5687, 0.0318], ["O", "1a", 0.2081, 0.7584, 0.719], ["O", "1a", 0.2094, 0.0693, 0.8768], ["O", "1a", 0.2144, 0.2308, 0.2205], ["O", "1a", 0.2153, 0.273, 0.893], ["O", "1a", 0.2244, 0.2505, 0.0481], ["O", "1a", 0.2242, 0.735, 0.2226], ["O", "1a", 0.2254, 0.768, 0.8933], ["O", "1a", 0.2256, 0.7662, 0.0497], ["O", "1a", 0.2391, 0.735, 0.5465], ["O", "1a", 0.2398, 0.2351, 0.5467], ["O", "1a", 0.2416, 0.4859, 0.1728], ["O", "1a", 0.2447, 0.2201, 0.3927], ["O", "1a", 0.2468, 0.9201, 0.6258], ["O", "1a", 0.2545, 0.4376, 0.7924], ["O", "1a", 0.2555, 0.9848, 0.0178], ["O", "1a", 0.2571, 0.7049, 0.3931], ["O", "1a", 0.285, 0.3937, 0.311], ["O", "1a", 0.2996, 0.9064, 0.1613], ["O", "1a", 0.3532, 0.0625, 0.658], ["O", "1a", 0.3751, 0.5769, 0.8082], ["O", "1a", 0.3909, 0.0552, 0.1254], ["O", "1a", 0.3922, 0.9803, 0.5174], ["O", "1a", 0.4007, 0.4792, 0.6742], ["O", "1a", 0.4037, 0.5311, 0.2819], ["O", "1a", 0.4402, 0.8964, 0.3763], ["O", "1a", 0.4438, 0.3934, 0.5339], ["O", "1a", 0.452, 0.4222, 0.0659], ["O", "1a", 0.46, 0.2443, 0.972], ["O", "1a", 0.4625, 0.9301, 0.9092], ["O", "1a", 0.4704, 0.7326, 0.9692], ["O", "1a", 0.4804, 0.7574, 0.7976], ["O", "1a", 0.4844, 0.235, 0.7996], ["O", "1a", 0.4855, 0.713, 0.4713], ["O", "1a", 0.4882, 0.2256, 0.1429], ["O", "1a", 0.4914, 0.1917, 0.4707], ["O", "1a", 0.4961, 0.2211, 0.645], ["O", "1a", 0.4957, 0.7302, 0.6441], ["O", "1a", 0.5042, 0.1928, 0.2956], ["O", "1a", 0.5056, 0.7025, 0.1416], ["O", "1a", 0.51, 0.7018, 0.2974], ["O", "1a", 0.6881, 0.5491, 0.0326], ["O", "1a", 0.69, 0.071, 0.9044], ["O", "1a", 0.7025, 0.2645, 0.7218], ["O", "1a", 0.7059, 0.7716, 0.7191], ["O", "1a", 0.7174, 0.2304, 0.22], ["O", "1a", 0.7169, 0.267, 0.8955], ["O", "1a", 0.72, 0.0286, 0.382], ["O", "1a", 0.722, 0.5607, 0.5693], ["O", "1a", 0.7288, 0.2491, 0.05], ["O", "1a", 0.7309, 0.7604, 0.5451], ["O", "1a", 0.7321, 0.2351, 0.3921], ["O", "1a", 0.7324, 0.755, 0.8931], ["O", "1a", 0.7364, 0.2334, 0.5482], ["O", "1a", 0.7355, 0.7455, 0.0484], ["O", "1a", 0.7384, 0.7074, 0.2192], ["O", "1a", 0.7413, 0.0055, 0.7604], ["O", "1a", 0.7425, 0.7351, 0.3914], ["O", "1a", 0.745, 0.9058, 0.1601], ["O", "1a", 0.7489, 0.4701, 0.4306], ["O", "1a", 0.753, 0.4337, 0.8154], ["O", "1a", 0.7941, 0.3926, 0.2882], ["O", "1a", 0.806, 0.9188, 0.6212], ["O", "1a", 0.8453, 0.0487, 0.1197], ["O", "1a", 0.8631, 0.5754, 0.7892], ["O", "1a", 0.8957, 0.0671, 0.6572], ["O", "1a", 0.9011, 0.4884, 0.9285], ["O", "1a", 0.9014, 0.5335, 0.3259], ["O", "1a", 0.903, 0.9671, 0.2608], ["O", "1a", 0.9279, 0.4038, 0.0701], ["O", "1a", 0.9465, 0.9344, 0.8699], ["O", "1a", 0.9655, 0.4145, 0.534], ["O", "1a", 0.9684, 0.7486, 0.9699], ["O", "1a", 0.9691, 0.2234, 0.9701], ["O", "1a", 0.9747, 0.2181, 0.4702], ["O", "1a", 0.9746, 0.883, 0.3982], ["O", "1a", 0.9812, 0.247, 0.6426], ["O", "1a", 0.9853, 0.236, 0.7972], ["O", "1a", 0.9874, 0.6957, 0.471], ["O", "1a", 0.9923, 0.7348, 0.799], ["O", "1a", 0.9978, 0.714, 0.645], ["O", "1a", 0.9995, 0.2037, 0.1427]]}}, "measured": ["The calculation began from the structure of COD 4121298 (Journal of the American Chemical Society, 2013, doi:10.1021/ja410543w)."], "notes_on_the_results": {"notes": ["Relaxed Na₂Be₄(B₂O₅)(BO₃)₂: space group P1, 168 atoms in the primitive cell, 9.60 Å³ per atom, 2.48 g/cm³", "Neighbours: Na1 has 7 O (3 at 2.24 to 2.27 and 4 at 2.70 to 3.17 Å) and 2 Be at 3.01 and 3.09 Å [2 more O at 3.28 to 3.36 Å]. Na2 has 6 O (5 at 2.33 to 2.63 and 1 at 3.06 Å) and 1 Be at 2.93 Å [1 more O at 3.26 Å]. Na3 has 6 O (3 at 2.26 to 2.29 and 3 at 2.68 to 2.77 Å) [1 more O at 3.26 Å]. Na4 has 6 O at 2.34 to 2.87 Å [2 more O at 3.29 to 3.32 Å]. Na5 has 7 O (3 at 2.24 to 2.32 and 4 at 2.62 to 2.81 Å) [1 more O at 3.26 Å]. Na6 and Na13 have 7 O (4 at 2.29 to 2.59 and 3 at 2.88 to 3.00 Å) [more O from 3.26 Å]. Na7 has 7 O (5 at 2.32 to 2.71 and 2 at 3.07 to 3.13 Å) and 1 Be at 3.08 Å [3 more O at 3.31 to 3.40 Å]. Na8 has 7 O (6 at 2.28 to 2.58 and 1 at 2.95 Å) and 1 Be at 2.91 Å [2 more O at 3.26 to 3.28 Å]. Na9 has 6 O at 2.27 to 2.74 Å [2 more O at 3.20 to 3.27 Å]. Na10 has 7 O (3 at 2.33 to 2.39 and 4 at 2.71 to 2.96 Å) [2 more O at 3.34 to 3.39 Å]. Na11 has 6 O (3 at 2.31 to 2.38 and 3 at 2.76 to 2.89 Å) [2 more O at 3.26 to 3.35 Å]. Na12 has 5 O at 2.26 to 2.67 Å [1 more O at 2.84 Å]. Na14 has 7 O (3 at 2.23 to 2.25 and 4 at 2.65 to 3.14 Å) and 1 Be at 2.98 Å [1 more O at 3.24 Å]. Na15 has 5 O (3 at 2.20 to 2.23 and 2 at 2.63 to 2.72 Å) [1 more O at 3.03 Å]. Na16 has 8 O at 2.35 to 3.10 Å and 1 Be at 2.99 Å [2 more O at 3.48 to 3.50 Å]. Be1 to Be32 have 4 O at 1.57 to 1.69 Å [BeO₄ tetrahedron, angles 104 to 118°]. B1 to B32 have 3 O at 1.35 to 1.40 Å. O1 to O3, O6, O11, O12, O14, O17, O38, O40, O43, O47, O51, O59 to O62, O64, O81, O83 and O88 have 1 B at 1.36 to 1.38 Å and 2 Be at 1.62 to 1.67 Å. O4, O7, O25, O26, O31, O36, O54, O67 and O68 have 1 B at 1.35 to 1.36 Å, 1 Be at 1.58 to 1.61 Å and 2 Na (1 at 2.23 to 2.35 and 1 at 2.68 to 2.96 Å). O5, O20, O28, O32, O34, O48, O65, O70, O72, O74, O78 and O82 have 1 B at 1.35 to 1.36 Å, 1 Be at 1.57 to 1.61 Å and 2 Na at 2.25 to 2.58 Å. O8, O10, O16, O23, O35, O37, O41, O42, O45, O52, O53, O56, O80 and O84 to O86 have 1 B at 1.36 to 1.38 Å, 2 Be at 1.62 to 1.69 Å and 1 Na at 2.68 to 3.00 Å. O9 has 1 B at 1.36 Å, 1 Be at 1.60 Å and 3 Na (1 at 2.32, 1 at 2.59 and 1 at 2.88 Å). O13, O39, O44, O57, O58, O79 and O87 have 1 B at 1.37 to 1.38 Å, 2 Be at 1.63 to 1.68 Å and 1 Na at 2.49 to 2.65 Å. O15, O19, O46 and O50 have 1 B at 1.37 Å, 2 Be at 1.62 to 1.67 Å and 1 Na at 3.10 to 3.17 Å. O18, O22, O29, O30, O63, O66, O73 and O75 have 2 B at 1.39 to 1.40 Å (131 to 141° apart) and 1 Na at 2.20 to 2.34 Å. O21 and O33 have 1 B at 1.35 Å, 1 Be at 1.58 Å and 2 Na (1 at 2.24 to 2.26 and 1 at 3.06 to 3.07 Å). O24, O27, O49 and O71 have 1 B at 1.36 Å, 1 Be at 1.59 to 1.60 Å and 3 Na (1 at 2.29 to 2.35 and 2 at 2.67 to 2.89 Å). O55, O69, O76 and O77 have 1 B at 1.35 to 1.36 Å, 1 Be at 1.59 to 1.60 Å and 2 Na (1 at 2.23 to 2.27 and 1 at 2.59 to 2.63 Å). The shortest Be–Be distance is 2.73 Å, Na–B 2.74 Å and Na–Na 3.27 Å.", "DFT ends in this structure both from the starting structure and from a learned potential's guess. Those two relaxations were in r²SCAN, from whose result PBE0 went on.", "Formation energy: −2.608 eV per atom, from bcc Na (space group Im-3m), hcp Be (space group P6_3/mmc), α-rhombohedral B (space group R-3m) and O₂ molecules.", "Magnetism: no moments.", "r²SCAN had relaxed the crystal to 9.55 Å³ per atom.", "Band gap (PBE0): 7.59 eV, direct, at Γ. On this structure r²SCAN's gap is 5.62 eV, and direct."]}, "run_times": {"this_calculation": ["The learned potential PET-MAD, first guess at the structure, which DFT may not use (168 atoms): 5.6 min on 4 vCPUs (AMD EPYC).", "r²SCAN single point, 5 runs (168 atoms): from 16 s (2 k-points) to 3.7 min (32 k-points) on 16 vCPUs, summing to 11 min.", "r²SCAN relaxation, 2 runs (168 atoms, 5 steps): 93 s (8 k-points) and 1.8 min (6 k-points) on 16 vCPUs (AMD EPYC).", "PBE0 relaxation (168 atoms, 2 k-points, 6 steps): 4.2 min on 32 vCPUs (AMD EPYC).", "r²SCAN single point with band energies, 2 runs (168 atoms, 8 k-points): 1.9 min (bands at 30 k-points) and 3.9 min (bands at 44 k-points) on 16 vCPUs.", "PBE0 single point with band energies (168 atoms, 4 k-points, bands at 2 k-points): 4.6 min on 32 vCPUs (AMD EPYC).", "Together these used 10 vCPU-hours."]}}